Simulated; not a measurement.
{"formula": "CaMoO3", "space_group": "Pnma", "property": "core-level shift in X-ray photoemission", "of": {"line": "Ca 2p", "reference": "calcium, in space group 225"}, "method": {"name": "r²SCAN without a U or spin–orbit coupling, with a core electron taken out of one atom in a supercell of 80 atoms, and the valence electrons relaxed (ΔSCF). Our own script subtracts the reference crystal's result", "program": "VASP 6.6.1, with our DFT code and pydefect 0.10.1 for a charged supercell's images", "known_error": "Our only tests on magnets were ten lines of Fe, Co, Ni, NiO, Co₃Sn₂S₂, CuBi₂O₄ and VN (to which r²SCAN gives moments), of which divalent Cu's lay 1.5 eV below the measured one, and the others from 0.7 below to 0.4 above, while in ionic oxides without moments most lines were about 1 eV too high."}, "notes": ["The hole leaves the supercell charged. The screening part includes a correction of +0.33 eV for its periodic images, with the electrons' permittivity of 6.1 to 6.7 that our DFT code gives in PBEsol+U.", "Counted from the valence band's top, as the known error's measurements of such crystals are too, a shift tells as much of that top as of the atom's charge. Counted from the Fermi level, as most spectra are, the line would lie higher by up to that top's real distance from the conduction band. The top is r²SCAN's, whose error differs between kinds of state, so a small shift between two crystals with unlike tops may be the functional's.", "A positive shift is a higher binding energy than the reference's. The initial-state part is from the level's depth in the ground state, and the screening part is positive where the hole is screened less well than in the reference. Satellites, vibrations and surfaces are left out.", "The level's depth is from the crystal's own cell, and the screening part from two runs of the supercell with the same settings, with the hole and without. There the hole's atom is a species of its own, and the others may have softer PAW files.", "The reference was calculated at its measured structure.", "The remaining notes are on the crystal's structure and ground state.", "A real form can lie above another if it is made at high pressure or temperature. DFT can also misrank two forms, as r²SCAN puts rutile above anatase, and hcp Co above bcc.", "The gap in r²SCAN+U may be too narrow, but a U on Mo or W can also open a gap in a crystal that is really a metal.", "r²SCAN+U can choose the wrong magnetic order, or give one to a crystal that really has none."], "caution": "The crystal's structure or ground state is in some doubt; see the notes after the results.", "values": {"binding_energy_from_the_valence_band_top_eV": 346.26, "binding_energy_shift_eV": 0.06, "initial_state_part_eV": -1.91, "screening_part_eV": 1.97, "counted_from": "the valence band's top", "reference_counted_from": "the Fermi level"}, "structure": {"cell": {"a": 5.666, "b": 7.728, "c": 5.479}, "sites": [["Ca", "4c", 0.054, 0.25, 0.4831], ["Mo", "4a", 0, 0, 0], ["O", "4c", 0.47, 0.25, 0.5969], ["O", "8d", 0.2102, 0.5517, 0.6932]], "relaxed_in": "r²SCAN+U (U = 2.7 eV on Mo)", "starting_structure": "a measured one from the Crystallography Open Database"}, "ground_state": {"method": "r²SCAN+U", "program": "our DFT code", "energy_above_hull_meV_per_atom": 6, "magnetic_order": "antiferromagnetic", "kind_of_order_is_decided_in_this_method": false}, "notes_on_the_results": {"notes": ["The spins were started in the crystal's antiferromagnetic order, but without its U. The reference, calcium, is calculated with no moments allowed, so any shift includes what the moments themselves do.", "The remaining notes are on the crystal's structure and ground state.", "The crystal lies 6 meV per atom above another structure of this formula, one from the Materials Project in space group P2_1/c, which starts out like this one and relaxes to a lower minimum.", "Against the structure on which the magnetic orders were first compared, the lowest one's relaxation strains the crystal by up to 2.0% and shifts atoms by up to 0.06 Å."]}, "run_times": {"this_property": ["Our DFT code, PBEsol+U DFPT permittivity and Born charges with their ground state (20 atoms, 150 k-points, 600-point k-mesh for the field's response in a reduced basis, spin-polarised): 4.5 min on 32 vCPUs (AMD EPYC).", "pydefect, image-charge correction: 2 s on 4 vCPUs (AMD EPYC).", "Its runs, timed or not, include those on its reference."]}}